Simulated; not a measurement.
{"formula": "LaScAl6", "space_group": "P-6m2", "property": "plasma frequency and Fermi velocity", "method": {"name": "r²SCAN", "program": "The DFT code and BoltzTraP2 26.3.1", "known_error": "In our tests on 28 metals, its plasma frequencies missed the measured ones by 13% in the median and were mostly too high, most of all in the magnets Fe and FeSn, at 1.7 and 2.6 times the measured."}, "notes": ["BoltzTraP2 interpolated the bands from 297 irreducible k-points. The sums over the Fermi surface are at 300 K, without spin–orbit coupling. The plasma frequency is Drude's, unscreened. All electrons are taken to have one mean free path λ, which isn't calculated. Correlations that make electrons heavier are left out."], "structure": {"cell": {"a": 6.34, "c": 4.574}, "sites": [["La", "1a", 0, 0, 0], ["Sc", "1d", "1/3", "2/3", 0.5], ["Al", "3j", 0.5167, 0.4833, 0], ["Al", "3k", 0.8075, 0.1925, 0.5]], "relaxed_in": "r²SCAN", "starting_structure": "a calculated one from the Open Quantum Materials Database"}, "values": {"plasma_frequency_eV": 3.82, "rms_fermi_velocity_1e5_m_per_s": 5.27, "resistivity_times_mean_free_path_1e-16_ohm_m2": 19.3, "lowest_plasma_frequency_eV": 3.11, "highest_plasma_frequency_eV": 4.95, "resistivity_times_mean_free_path_along_best_axis_1e-16_ohm_m2": 11.8, "resistivity_times_mean_free_path_along_worst_axis_1e-16_ohm_m2": 28.0}, "ground_state": {"method": "r²SCAN", "program": "dft", "energy_above_hull_meV_per_atom": 99, "magnetic_order": "none"}, "notes_on_the_results": {"notes": ["The plasma frequency is 3.11 eV in the ab plane and 4.95 along c, with a root mean square of 3.82. On their own k-mesh, these sums have 0.40 states per eV and atom at the Fermi level.", "The resistivity times λ is 28.0 × 10⁻¹⁶ Ω m² in the ab plane and 11.8 along c, with a harmonic mean of 19.3."]}, "run_times": {"this_property": ["r²SCAN single point with band energies, 2 runs (8 atoms, 324 k-points): 13 s (bands at 60 k-points) and 15 s (bands at 128 k-points) on 4 vCPUs (AMD EPYC).", "r²SCAN single point with band energies, 3 runs (8 atoms, 324 k-points): from 7 s to 10 s (both of those: bands at 320 k-points) on 16 vCPUs (AMD EPYC), summing to 27 s.", "BoltzTraP2, band interpolation and Boltzmann transport, 3 runs (8 atoms, 4 bands): from 5 s (60 irreducible k-points) to 7 s (297 irreducible k-points) on 4 vCPUs (Intel Xeon), summing to 18 s.", "Together these used 10 vCPU-minutes."]}}